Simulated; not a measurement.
{"formula": "VPt2", "space_group": "Immm", "property": "relaxed structure and ground state", "method": {"name": "PBE", "program": "VASP 6.6.1", "in_general": "The crystal is relaxed with density functional theory in VASP, a plane-wave PAW code, using PBE, a GGA functional, with spin. DFT starts from a learned potential's guess (PET-MAD or PET-OMat) where that lies near the starting structure, and from the starting structure too where the guess goes far. A few collinear magnetic orders are tried wherever a moment survives, and the relaxation keeps the starting symmetry unless such an order lowers it. All this is at 0 K, for perfectly ordered crystals, without zero-point energy, spin–orbit coupling, a Hubbard U or long-range dispersion forces. VASP gives the energies, forces and stresses, and our own optimiser moves the atoms and the cell, with the stress corrected for the finite cutoff."}, "structure": {"cell": {"a": 2.745, "b": 3.817, "c": 8.422}, "sites": [["V", "2a", 0, 0, 0], ["Pt", "4i", 0, 0, 0.3397]], "relaxed_in": "PBE", "starting_structure": "a measured one from the Crystallography Open Database", "before_relaxation": {"space_group": "Immm", "cell": {"a": 2.73, "b": 3.8, "c": 8.323}, "sites": [["V", "2a", 0, 0, 0], ["Pt", "4i", 0, 0, 0.341]]}}, "values": {"volume_Å3_per_atom": 14.71, "density_g_per_cm3": 16.6, "formation_energy_eV_per_atom": -0.556, "band_gap_eV": 0.0, "magnetic_order": "none"}, "measured": ["Measured at an unlisted temperature: a = 2.730 Å, b = 3.800 Å and c = 8.323 Å (Giessen and Grant, Journal of the Less-Common Metals 8, 114, 1965; COD 1538092). The relaxed volume is 2.2% larger. In the measured cell, the relaxed fractional coordinates put every atom within 0.02 Å of its measured place."], "notes_on_the_results": {"notes": ["Relaxed VPt₂: space group Immm, 3 atoms in the primitive cell, 14.71 Å³ per atom, 16.60 g/cm³", "Neighbours: V has 10 Pt (8 at 2.71 and 2 at 2.86 Å) and 2 V at 2.75 Å [cuboctahedron]. Pt has 7 Pt (1 at 2.70, 2 at 2.75 and 4 at 2.79 Å) and 5 V (4 at 2.71 and 1 at 2.86 Å) [cuboctahedron].", "Formation energy: −0.556 eV per atom, from bcc V (space group Im-3m) and fcc Pt (space group Fm-3m).", "Magnetism: no moments. No lower state came from starting with parallel or opposed spins.", "Band gap (PBE): none, so it is a metal. The density of states at the Fermi level, averaged over about 0.1 eV, is 0.71 per eV per atom."]}, "run_times": {"this_calculation": ["VASP, PBE single point, 9 runs (light settings): from 16 s (3 atoms, 120 k-points, spin-polarised) to 75 s (6 atoms, 288 k-points, spin-polarised) on 16 vCPUs, summing to 5.3 min.", "The learned potential PET-OMat, finite-difference Hessian to precondition DFT's relaxation, 2 runs (3 atoms): 12 to 14 s each on 4 vCPUs (AMD EPYC).", "VASP, PBE relaxation, 2 runs (3 atoms, 3 steps): 46 s (480 k-points) and 84 s (2,560 k-points) on 16 vCPUs.", "VASP, PBE single point with band energies (3 atoms, 960 k-points, bands at 408 k-points): 47 s on 16 vCPUs (AMD EPYC).", "Together these used 2.2 vCPU-hours."]}}